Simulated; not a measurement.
{"formula": "Rb3Pr3ZrS8", "space_group": "R-3m", "property": "relaxed structure and formation energy", "method": {"name": "r²SCAN+rVV10", "program": "our DFT code"}, "notes": ["A learned potential took the relaxation's first steps, and DFT finished it. No distortion of lower symmetry was looked for, except any that an order of spins or orbitals brings, so the crystal may be unstable against one.", "The hull is built from a list of measured and predicted phases of these elements, in the same method. Most of those were relaxed by a learned potential and then loosely by DFT, which in a few left the potential's cell as it was.", "A label such as S1 counts that element's sites, in the structure's order.", "Our list of phases has no other structure of this formula, so none was compared.", "Pr is calculated as trivalent, with its 4f electrons held in the core, so their moment and levels are left out. Its PAW file is pslibrary's, regenerated with an added f projector that was set by agreement with VASP.", "Holding 4f in the core leaves false steps in formation energy from one lanthanide to the next. The energy above the hull mostly cancels these steps. A frozen 4f shell overstates the lanthanides' contraction. In our r²SCAN tests against measured cells, insulators' volumes were typically 2% too large with Pr or Nd and 1 to 2% too small with Dy to Tm, against 0.5% too large with Y, La or Lu.", "The gap in r²SCAN+rVV10 is usually too narrow, but the 4f levels that are left out, above all Pr's and Tb's, can really lie inside a wide gap, and make the real one narrower still."], "values": {"formation_energy_eV_per_atom": -2.044, "energy_above_hull_meV_per_atom": 30, "band_gap_eV": 2.13, "gap_is_direct": true, "least_direct_gap_eV": 2.13, "density_g_per_cm3": 3.76, "volume_Å3_per_atom": 30.2, "magnetic_order_without_4f_moments": "none", "dimensions_of_bonding": 3, "is_polar": false, "nearest_neighbours_Å": {"Zr–S": 2.62, "Pr–S": 2.84, "Rb–S": 3.31}, "neighbours": {"Rb": "6 S (2 at 3.31 and 4 at 3.32 Å)", "Pr": "6 S (2 at 2.84 and 4 at 2.87 Å) [PrS₆ octahedron, angles 78 to 102°]", "Zr": "6 S at 2.62 Å [ZrS₆ octahedron]", "S1": "3 Pr at 2.84 Å and 3 Rb at 3.31 Å", "S2": "1 Zr at 2.62 Å, 2 Pr at 2.87 Å and 2 Rb at 3.32 Å"}, "lowest_mixture_of_other_formulas": [{"formula": "RbPrS2", "space_group": "R-3m", "share_of_atoms": 0.533, "formation_energy_eV_per_atom": -2.118, "structure_is_from": "the Materials Project"}, {"formula": "Pr2ZrS5", "space_group": "Pnma", "share_of_atoms": 0.267, "formation_energy_eV_per_atom": -2.24, "structure_is_from": "the Materials Project"}, {"formula": "Rb2ZrS3", "space_group": "C2/c", "share_of_atoms": 0.2, "formation_energy_eV_per_atom": -1.735, "structure_is_from": "Alexandria"}], "energy_above_that_mixture_meV_per_atom": 30}, "structure": {"cell": {"a": 8.217, "c": 23.239}, "sites": [["Rb", "9d", 0.5, 0, 0.5], ["Pr", "9e", 0.5, 0, 0], ["Zr", "3a", 0, 0, 0], ["S", "6c", 0, 0, 0.2659], ["S", "18h", 0.1527, 0.8473, 0.0627]], "relaxed_in": "r²SCAN+rVV10", "before_relaxation": {"source": "a calculated one from the Alexandria database", "space_group": "R-3m", "cell": {"a": 8.266, "c": 23.566}, "sites": [["Rb", "9d", 0.5, 0, 0.5], ["Pr", "9e", 0.5, 0, 0], ["Zr", "3a", 0, 0, 0], ["S", "6c", 0, 0, 0.2669], ["S", "18h", 0.1531, 0.8469, 0.0619]]}}, "notes_on_the_results": {"notes": ["Through its 6 S, Pr shares edges with 4 Pr and 2 Zr. Through its 6 S, Zr shares edges with 6 Pr. That count leaves out Rb.", "The formation energy is relative to bcc Rb, double hcp Pr, ω-Zr (lower in r²SCAN+rVV10 than its usual form) and orthorhombic S₈.", "No moments survive from a start with parallel spins.", "The band gap is direct, at Γ."], "on_the_method": {"known_error": "On compounds with a large volume per atom in our tests, it missed measured formation enthalpies by 0.06 eV per atom and volumes by 1.7% on average. Its competing phases and elements may have used any of our builds. Put on one zero, their energies agreed within 0.13 meV per atom in nine of ten, but about one magnetic run in fifty ended in another state."}}, "run_times": {"relaxation_and_ground_state": ["The learned potential PET-OMat, first guess at the structure, which DFT may not use (15 atoms): 9 s on 4 vCPUs (AMD EPYC).", "Our DFT code, r²SCAN+rVV10 single point, 2 runs (15 atoms): 10 s (25 k-points, spin-polarised) and 11 s (108 k-points) on 4 vCPUs (AMD EPYC).", "Our DFT code, r²SCAN+rVV10 relaxation (15 atoms, 25 k-points, 5 steps): 8 s on 16 vCPUs (AMD EPYC).", "Our DFT code, r²SCAN+rVV10 single point with band energies (15 atoms, 25 k-points, bands at 35 k-points): 8 s on 16 vCPUs (Intel Xeon).", "Our DFT code, r²SCAN+rVV10 single point with band energies (15 atoms, 25 k-points, bands at 3 k-points): 15 s on 4 vCPUs (Intel Xeon).", "Together these used 7.3 vCPU-minutes."]}}